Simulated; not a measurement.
{"formula": "Na5UO5", "space_group": "C2/m", "property": "band gap", "method": {"name": "HSE06, without phonons or spin–orbit coupling", "program": "dft", "known_error": "We have no test on such magnets, and in our tests on four magnetic dioxides of actinides HSE06 missed the measured gap by 0.3 eV on average."}, "notes": ["Whether the gap is direct is judged in the zone of the magnetic cell, which is twice as large as the crystal's primitive cell and folds its bands.", "Spin–orbit coupling, which is left out, splits a partly filled f shell, and may change this gap markedly.", "The remaining notes are on the crystal's structure and ground state.", "The ground state's moments on uranium are the spins alone, without the orbital moments that spin–orbit coupling brings. The real moments on uranium, and their order, may be quite different, or they may vanish.", "r²SCAN+U can choose the wrong magnetic order, or give one to a crystal that really has none."], "values": {"band_gap_eV": 2.91, "gap_type": "direct", "least_direct_gap_eV": 2.91, "band_gap_with_spin_orbit_eV": null, "sizes_of_the_largest_moments_within_atomic_spheres_μB": {"U": 0.88}}, "structure": {"cell": {"a": 10.987, "b": 4.58, "c": 6.575, "beta": 108.68}, "sites": [["Na", "2a", 0, 0, 0], ["Na", "4i", 0.298, 0, 0.167], ["Na", "4i", 0.3189, 0, 0.6436], ["U", "2c", 0, 0, 0.5], ["O", "2d", 0, 0.5, 0.5], ["O", "4i", 0.1386, 0, 0.3371], ["O", "4i", 0.1499, 0, 0.8045]], "relaxed_in": "r²SCAN+U (U = 1 eV on uranium)", "starting_structure": "a calculated one from the Alexandria database"}, "ground_state": {"method": "r²SCAN+U", "program": "dft", "energy_above_hull_meV_per_atom": 0, "band_gap_eV": 1.83, "band_gap_with_spin_orbit_eV": 1.69, "magnetic_order": "antiferromagnetic"}, "notes_on_the_results": {"notes": ["HSE06 with spin–orbit coupling isn't set up here for magnets. The change that the coupling makes in r²SCAN+U would leave a gap of 2.78 eV, but what it does to this partly filled shell there needn't hold in HSE06."]}, "run_times": {"this_property": ["HSE06 single point with band energies, 2 runs (22 atoms, 36 k-points, bands at 6 k-points, spin-polarised): 5.2 to 11 min each on 16 vCPUs.", "PBEsol+U single point, 2 runs (22 atoms, 8 k-points, spin-polarised): 19 to 29 s each on 4 vCPUs (Intel Xeon).", "PBEsol+U search for the lowest filling of the orbitals (22 atoms, 8 k-points, spin-polarised, light settings): 9 s on 4 vCPUs (Intel Xeon).", "Together these used 4.3 vCPU-hours."]}}